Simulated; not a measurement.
{"film": "CoSi2", "face": "CoSi₂(110)", "precursor": "Co(iPr-amd)2", "co_reactants": ["Si2Cl6", "H2"], "abbreviations": {"HiPr-amd": "N,N'-diisopropylacetamidine, C8H18N2", "iPr-amd": "N,N'-diisopropylacetamidinate, C8H17N2"}, "about": "A calculated cycle of thermal atomic layer deposition (ALD), in growth on one face of the film itself, so it says nothing of nucleation on another material. Its values are calculated, and use a measurement only where they say so. The precursor and the process may never have been tried, and volatility wasn't calculated. * marks an adsorbed species, (g) a gas and (s) a solid. Formulas show which atoms are joined, and no multiple bonds.", "caveat": "In rev-vdW-DF2's tests of this slab with Cl, CO and an adatom, a finer k-mesh than the energies' moved an energy of adsorption by up to 0.03 eV (1.8%), a wider cell (where the site was the same) by 0.02 eV (1.3%), and more held layers by 0.03 eV (1.8%), where the percentages are of those energies' mean size.", "series": ["Thermal ALD on CoSi₂(110) with Si2Cl6 and then H2, in which the metal's precursor changes", "Thermal ALD on CoSi₂(110) from Co(iPr-amd)2, in which the co-reactant changes", "Thermal ALD from Co(iPr-amd)2 and Si2Cl6 and then H2, in which the film or its face changes"], "conditions": "Co(iPr-amd)2 at 10 Pa for 2 s, then Si2Cl6 at 100 Pa for 10 s, then H2 at 100 Pa for 10 s, each followed by 5 s in vacuum.", "method": {"slab": "The slab was cut from the crystal at rev-vdW-DF2's lattice (a = 5.349 Å), and is 7.6 Å thick, with its lowest 60% of atoms held and Co and Si outermost. In rev-vdW-DF2 its surface energy is 16% above that of the lowest face that was tried, (111), at chemical potentials midway between those of the film's equilibria with its two neighbouring solids.", "dft": "Plane-wave PAW DFT in our DFT code. Each adsorbed fragment and each step was calculated alone on a slab about 11 to 14 Å wide. Learned potentials proposed poses and paths, and rev-vdW-DF2 gave the structures and the adsorbates' harmonic vibrations. r²SCAN+rVV10, optB88-vdW and RPBE are single points on those. optB88-vdW is close kin to rev-vdW-DF2, so their agreement shows little. RPBE has no dispersion, and can leave a molecule unbound on those structures, which acts as a false barrier to its landing, so its kinetics means little for bulky precursors.", "network": "The steps were listed by rule: the loss of each ligand, the scissions of small fragments, chosen transfers of H and of ligands, and the ways to volatile products. A step outside that list may be faster. A metal complex or silane that any of our cycles doses is taken only in the pose in which it lands, even where a step makes it on the face. Some have a form that is lower by 0.2 to about 2 eV, so such a step can be far too slow. A larger ligand breaks down only by the one or two routes that a rough search with the learned potential PET-MAD found easiest, and takes H in one order. That choice matters: for one Ru precursor, adding other cycles' carbon fragments cut the growth 7 to 600 times, and the precursor's own deposition thousands of times.", "rates": "Harmonic transition-state theory, on the adsorbates' own modes less a saddle's lowest, with those under 50 cm⁻¹ raised to that, and ideal gases with their full entropy. There's no tunnelling, and equivalent paths count once. Diffusion and a molecule's landing in its adsorbed state are assumed to have no barrier. An atom joins or leaves a solid, with no barrier, as a bare adatom. On a flat face a lone one usually lies well above the solid, so the last ligand may leave more easily at a real step or island. A metal atom can also do so with one of the face's O, as at a kink, and in a further run with one halogen. Either can give etching, which may or may not be real. Where DFT's layers of a compound film's own elements, or of Al or Zn, gather into islands, atoms also pass straight between those and the solids, which can speed etching as well as growth, though a step's values are a lone adatom's. Other atoms first have to leave theirs.", "simulation": "Our own mean-field rate equations, with 15 sites a nm² and nothing fitted to measurements, ran from the clean face for up to 100 cycles. Residues can go on building up for thousands, so even a growth that isn't marked as still changing may later fall, or stop. By-products never return, one with a metal, Si or B but no C or H leaves no faster than its vapour pressure in that functional allows (where it isn't also a reactant, and the calculated solids and 100 Pa of O2 can make it up; RPBE's is often many powers of ten above the others', and can give false etching), and the face keeps its structure. In a cycle, residues stay on top and block the face, and a solid that their chemical potentials favour is only noted. The precursor was also run by itself, on the steps that all its cycles on this face share, and once more with its metal's carbides, nitrides, oxides and phosphides free to grow and one atomic layer of the film within reach. Any carbon of its own can also become graphite, with no barrier, in a third such run, and in no other. In those three its own O, and its N except on a nitride, are crowded as its other fragments are. No other solid has a surface of its own, so the model can miss the growth of an oxide that ends a real window. The cycles ended sooner only where they repeated exactly, or were very slow to integrate. Any others are marked as still changing if their deposit varied by over 5% plus 0.005 atoms a nm² in the last 30, unless they swing. A swing's mean can depend on the time steps. The metal and each calculated compound of the film's two elements can grow, with no barrier to nucleation or to mixing, though a bare metal atom reaches a compound only through its pure solid, and one atomic layer of the earlier film can react in each cycle, or in the whole of a reactant's run by itself. Many windows rest on that depth. Si or B that nothing takes up stays adsorbed, so its dose limits itself by assumption. Bare foreign adatoms that are under 1e-20 a site name no solid, unless the face also holds islands of them, or bare carbon chains.", "crowding": "A fragment's binding weakens as in DFT's layers of it, or of one with the same two or more atoms other than H, and steeply beyond the densest, which a small cell can make too sharp for a large ligand. Any other, and NH3, is raised by the layer's spreading pressure times its van der Waals footprint, and if it's volatile by at most its binding. Any attraction in DFT's layers is left out, unless single atoms gather into islands. A gas with a calculated vapour pressure counts as volatile above 1e-4 Pa, a sharp switch that can itself start or stop the growth. Only this cycle's own layers lend their curves, so another cycle on this face may crowd the same fragment differently. A molecule that may lie on top of the layer takes almost no room, so one that evaporates slowly can pile up past a layer. A metal complex's saddle is raised as its reactants are, and any other by the mean of its two sides. There are no hydrogen bonds between unlike species, so NH3 and H2O are hindered too much. In 5678 of our rev-vdW-DF2 calculations of a fragment or a saddle in a layer of another, made after this rule was chosen, the mean rise was 0.52 eV, and 0.80 eV by this rule, whose mean error was 0.50 eV (77% of the rises' mean size). 40% of those layers were of O, CO, Cl or F, and 75% on pure metals. A full layer can jam, since a step's products need their whole size in it, which can give a false lack of growth. Growth can be very sensitive to those sizes: making one residue 7% smaller cut one cycle's a hundredfold, and giving fragments that differ only in H their own sizes, in place of one, moved some onsets by over 200 K, in several functionals alike. The model also assumes that H crowds only H, that bare metal atoms crowd only each other, that a co-reactant's own O, N, halogen, Si, B, Al or Zn species crowd only each other (but for O beside a halide or oxide precursor), and that all the rest crowd each other. In DFT's layers those groups do crowd each other. The assumption stands in for a real layer's defects and for reactions on top of it, so the groups' amounts can add up to more than a real face holds. One further run has a single group. Where a layer was calculated in two cells, and its lone fragment binds more strongly in the wider one than in the narrower, that gain is left out, as is any smaller repulsion."}, "checks_against_measurements": ["This model missed our pass mark against published processes (70% of each outcome right, and temperatures within 50 K, better than guessing their median and 75% in order). So did an earlier version, whose cases guided its changes. It ran at its own doses, on flat faces, and is fitted to no case, but wasn't built blind to any. Growth counted, self-limited or not, at any temperature that the paper tried, unless one foreign solid stayed favoured. The figures are rev-vdW-DF2's. Its new cases are too few for a pass. Of 6 processes that grew the metal, it grew it in 3, but all of those are just old cases with one more dose. In 6 that grew an oxide or a nitride, it grew no metal, but nothing else either. For 7 precursors, its temperatures of decomposition were a mean 219 K from the published ones (42% of the absolute temperature; +162 K with its sign), or 120 K (23%; +40 K) if their carbon can become graphite, against 85 K for guessing their median. Many of the published ones are only upper bounds, and one is disputed. On the old cases, which are no test of the changes, it grew the metal in 19 of the 24 that did (RPBE in 4, and rev-vdW-DF2 in 2 if every adsorbate crowds every other), and wrongly in 3 of the 11 that didn't. It was off by 78 K (16%; +58 K) in 18 lowest reported temperatures of growth, against 47 K for guessing, and by 267 K (50%; +255 K) in 8 of decomposition, or 126 K (24%; +37 K) with graphite, against 86 K. Temperatures outside 50 to 650 °C count as those ends, and without graphite 9 of the 15 precursors didn't decompose below 650 °C. Most of the processes that grew the metal burn the ligands of Ru, Rh or Ir, and none confirms the model's growth from a chloride, or of a silicide or an aluminide.", "The model also missed our pass mark on published processes for Co, Cu, Ni, Pt, W and four nitrides, with no silicide or aluminide among them. They were listed beforehand, but the model was then changed after runs on closely related cycles, and a few weren't calculated. In rev-vdW-DF2 it grew the metal in 13 of 15 that did (7 if every adsorbate crowds every other, and 4 in RPBE), though two of those were only a Cu precursor's own decomposition. The count stayed at 13 until more of nitrogen's steps were added, which made it 14, but that came after these results had been seen, so the gain is no test. It grew the metal in just 2 of 12 more that had been set aside as poorer tests. It grew a conducting nitride in 2 of 10 that did, and only from 450 °C. Of 28 that gave an oxide, another nitride or nothing, it wrongly grew the conductor in 11 (4 with that crowding), and nothing in 14. With O₂ or O₃ as the only co-reactant, all 12 processes of Co, Cu, Ni and W really gave oxides, but it gave the metal in 7. It was off by a mean 122 K (23% of the absolute temperature; +89 K with its sign) in 11 lowest reported temperatures of growth, most of all on the nitrides, against 79 K for guessing their median. In 11 temperatures of decomposition, many only bounds and none on Cu or Ni, it was off by 264 K (51%; +264 K), or 135 K (26%; +84 K) with graphite, against 66 K. Those figures count as 650 °C the 2 that didn't grow below that, and the 7 that didn't decompose (1 with graphite).", "Against the tabulated enthalpies of 26 whole reactions of 12 precursors (halides, carbonyls and RuO₄), for each molecule of precursor, the mean absolute error was 1.57 eV (47% of the mean size) in rev-vdW-DF2, 1.59 (47%) in r²SCAN+rVV10, 1.94 (57%) in optB88-vdW and 1.76 (52%) in RPBE. Every one was too far uphill in every method, so the methods' spread doesn't show this error. VASP repeated three of them in all but RPBE, and was a further 0.05 to 0.36 eV uphill (2% to 13% of the error). In rev-vdW-DF2, 93 differences between them of over 0.3 eV (5.1 on average) were 15% off, and 95% had the right sign. So rev-vdW-DF2 missed our pass mark (0.5 eV and 15%). For 3 that burn two precursors' ligands, the mean absolute error was 5.53 eV (8.9% of the mean size) in rev-vdW-DF2, 4.46 (7.1%) in r²SCAN+rVV10, 5.67 (9.1%) in optB88-vdW and 4.88 (7.8%) in RPBE. So rev-vdW-DF2 missed our pass mark (the same).", "Against 15 barriers of small molecules on Ru, Rh, Ir and NiAl, derived from measurements (three are those of functionals that match molecular beams, one of them RPBE), the mean absolute error was 0.41 eV (46% of the mean size) in rev-vdW-DF2, 0.50 (55%) in r²SCAN+rVV10, 0.35 (39%) in optB88-vdW and 0.16 (18%) in RPBE. On average rev-vdW-DF2 put the 7 from the gas 0.56 eV (77%) too low, the 5 splittings on the surface 0.29 eV (31%) too low and the 3 recombinations 0.28 eV (22%) too high. In rev-vdW-DF2, 29 differences between them of over 0.2 eV (0.87 on average) were 58% off, and 86% had the right sign. So rev-vdW-DF2 missed our pass mark (0.2 eV and 25%, with differences under 50% off and 85% right in sign). RPBE met it. Trends between faces are barely tested. No measured case had a halogen, a precursor or a large ligand, or was on Mo or a silicide.", "Against 9 binding energies of H, O and small molecules on Ru, Rh and Ir, derived from measurements, the mean absolute error was 0.33 eV (29% of the mean size) in rev-vdW-DF2, 0.49 (43%) in r²SCAN+rVV10, 0.33 (29%) in optB88-vdW and 0.29 (25%) in RPBE. In rev-vdW-DF2, all of them were too strong. RPBE's error is mostly that of NH₃ and two alkanes, which it binds too weakly or not at all. In rev-vdW-DF2, 7 differences between them of over 0.2 eV (0.61 on average) were 25% off, and 100% had the right sign. So rev-vdW-DF2 missed our pass mark (0.2 eV and 25%, with differences under 50% off and 85% right in sign). Trends between faces are barely tested. No measured case had a halogen, a precursor or a large ligand, or was on Mo or a compound."], "this_network": {"fragments": 103, "steps": {"with a saddle": 138, "with no saddle on their lowest proposed path": 4, "with an estimated top": 2, "dropped, since a fragment of theirs falls apart by itself": 2}, "layers": 18}, "how_steps_are_given": "Each functional's list is the reaction energy and the barrier (electronic, in eV), and log10 of the rate constant per second at 200, 300 and 400 °C. All are for the bare face, and count from reactants that lie apart, so crowding changes them. A rate is the constant times each reactant's coverage, and a landing's is for one site at its dose's pressure. The bonds and the prefactor are rev-vdW-DF2's, and the prefactor goes with the electronic barrier at 300 °C. The lists of fastest steps rank only scissions, chosen transfers and desorption, and not additions or most other reverse steps, which may be faster.", "cycle": {"simulation": "rev-vdW-DF2's at 400 °C", "outcome": "self-limited growth, with solid Si3N4 favoured", "its last cycle's balance for each Co atom, to two figures, without traces but with side reactions, which an endless supply of gas can make huge": "Co(iPr-amd)2(g) + 0.99 Si2Cl6(g) + 0.12 H2(g) → 0.93 CoSi2(s) + 0.067 CoSi(s) + 1.1 CH3CHCH2(g) + 0.45 CH3CCH(g) + 3.1 C2H4(g) + 0.15 C2H2(g) + 4 HCN(g) + 0.77 CH4(g) + 5.8 HCl(g)", "route": "One closed route along that cycle's net flows, for one unit of CoSi2. Others run beside it, so its net reaction needn't be the balance. On balance this route takes up no H2.", "net": {"reaction": "Co(iPr-amd)2(g) + Si2Cl6(g) → CoSi2(s) + 6 C2H4(g) + 4 HCN(g) + 6 HCl(g)", "electronic energy, and free energy at 200, 300 and 400 °C with each gas at 1 bar, in eV": {"rev-vdW-DF2": [14.66, 2.83, 0.69, -1.45], "r²SCAN+rVV10": [16.76, 4.93, 2.78, 0.65], "optB88-vdW": [14.84, 3.01, 0.86, -1.27], "RPBE": [11.67, -0.16, -2.3, -4.43]}, "agreement": "The functionals disagree on the sign at 300 °C, where they differ by up to 5.08 eV, or 306% of its mean size.", "by_other_methods": {"about": "Enthalpy at 298 K, partly from measurement. The gases and the solid's free atoms are in each method, in Gaussians, with rev-vdW-DF2's vibrations. The atoms condense by their elements' measured enthalpies of sublimation (CRC Handbook, 2000), and a compound forms from its elements in rev-vdW-DF2. It has no spin–orbit coupling, whose lowering of a heavy atom would put deposition further downhill. No rate or simulation uses it. Against the tabulated enthalpies of 12 reductions of gaseous halides and oxides by H₂, the mean absolute error was 0.46 eV (20% of the mean size) in ωB97M-V, 0.55 (23%) in ωB97M(2) and 0.35 (15%) in CCSD(T). So ωB97M-V missed our pass mark (0.5 eV and 15%). On the 26 reactions by which the slabs' methods were checked, the mean absolute error was 0.72 eV (21% of the mean size) in ωB97M-V, 0.85 (25%) in ωB97M(2) and 0.32 (9.4%) in CCSD(T). On the 3 that burn ligands, the mean absolute error was 1.68 eV (2.7% of the mean size) in ωB97M-V, 1.68 (2.7%) in ωB97M(2) and 0.32 (2.1%) in CCSD(T) (on the 1 that gave a value). No scored case had Rh or Ir. The double hybrid ωB97M(2) can break down on Ni and Co complexes: it gives 4.0 eV for Ni(CO)4 → Ni + 4 CO, over twice CCSD(T)'s 1.9. No scored case had Co.", "enthalpy_at_25_°C_eV": {"ωB97M-V": 13.46, "ωB97M(2)": 13.32}}}, "doses": [{"dose": "Co(iPr-amd)2", "sum": "Co(iPr-amd)2(g) + 2 Si* + 2 N* → CoSi2(s) + 2 CHC(CH)N* + 4 HCN(g) + 2 CHCC* + 12 H2(g)", "steps": [{"step": "Co(iPr-amd)2(g) → Co(iPr-amd)2*", "rev-vdW-DF2": [-2.75, 0.0, 3.6, 3.6, 3.6], "r²SCAN+rVV10": [-2.38, 0.0, 3.6, 3.6, 3.6], "optB88-vdW": [-2.88, 0.0, 3.6, 3.6, 3.6], "RPBE": [0.94, 0.94, -16.7, -14.8, -13.4]}, {"step": "Co(iPr-amd)2* → Co(iPr-amd)* + iPr-amd*", "note": "Its top is the highest of several saddles. In DFT further bonds parted beyond its top.", "rev-vdW-DF2": [-3.17, 0.55, 7.4, 8.4, 9.0], "r²SCAN+rVV10": [-3.31, 0.33, 9.7, 10.2, 10.6], "optB88-vdW": [-2.94, 0.47, 8.2, 9.0, 9.6], "RPBE": [-3.39, 0.47, 8.2, 9.0, 9.6], "bonds_at_the_saddle": "Co–N 3.02 Å", "log10_prefactor": 13.1}, {"step": "Co(iPr-amd)* → Co* + iPr-amd*", "rev-vdW-DF2": [-0.39, 0.38, 8.5, 9.1, 9.6], "r²SCAN+rVV10": [-0.41, 0.37, 8.6, 9.2, 9.7], "optB88-vdW": [-0.41, 0.4, 8.3, 9.0, 9.5], "RPBE": [-0.44, 0.56, 6.6, 7.5, 8.2], "bonds_at_the_saddle": "Co–N 2.32 Å", "log10_prefactor": 12.5}, {"step": "iPr-amd* → CH3CH(CH3)NCCH3* + CH3CH(CH3)N*", "times": "2", "rev-vdW-DF2": [-1.03, 0.7, 5.8, 7.0, 7.8], "r²SCAN+rVV10": [-1.13, 0.62, 6.7, 7.7, 8.4], "optB88-vdW": [-1.13, 0.71, 5.7, 6.9, 7.7], "RPBE": [-1.1, 0.91, 3.5, 5.1, 6.2], "bonds_at_the_saddle": "C–N 1.94 Å", "log10_prefactor": 13.1}, {"step": "CH3CH(CH3)NCCH3* → CH3CH(CH2)NCCH3* + H*", "times": "2", "rev-vdW-DF2": [0.25, 0.86, 4.8, 6.2, 7.2], "r²SCAN+rVV10": [0.1, 0.82, 5.2, 6.5, 7.5], "optB88-vdW": [0.34, 0.96, 3.7, 5.3, 6.4], "RPBE": [0.44, 1.01, 3.2, 4.9, 6.1], "bonds_at_the_saddle": "C–H 1.59 Å", "log10_prefactor": 13.7}, {"step": "CH3CH(CH2)NCCH3* → CH3C(CH2)NCCH3* + H*", "times": "2", "rev-vdW-DF2": [0.32, 0.91, 4.5, 5.9, 6.9], "r²SCAN+rVV10": [0.3, 0.96, 3.9, 5.4, 6.5], "optB88-vdW": [0.33, 0.98, 3.7, 5.3, 6.3], "RPBE": [0.48, 1.15, 1.9, 3.8, 5.1], "bonds_at_the_saddle": "C–H 1.49 Å", "log10_prefactor": 13.9}, {"step": "CH3C(CH2)NCCH3* → CH3CNC(CH2)CH2* + H*", "times": "2", "rev-vdW-DF2": [0.1, 0.63, 7.8, 8.7, 9.4], "r²SCAN+rVV10": [-0.12, 0.45, 9.8, 10.4, 10.8], "optB88-vdW": [0.21, 0.82, 5.8, 7.1, 8.0], "RPBE": [0.32, 0.81, 5.9, 7.2, 8.1], "bonds_at_the_saddle": "C–H 1.48 Å", "log10_prefactor": 14.3}, {"step": "CH3CNC(CH2)CH2* → CH2C(CH2)NCCH2* + H*", "times": "2", "rev-vdW-DF2": [0.21, 0.58, 7.2, 8.2, 8.8], "r²SCAN+rVV10": [0.06, 0.51, 8.0, 8.8, 9.4], "optB88-vdW": [0.31, 0.68, 6.2, 7.3, 8.1], "RPBE": [0.33, 0.8, 4.9, 6.3, 7.2], "bonds_at_the_saddle": "C–H 1.54 Å", "log10_prefactor": 13.3}, {"step": "CH2C(CH2)NCCH2* → CH2CNCCH2* + CH2*", "times": "2", "rev-vdW-DF2": [-0.09, 1.37, -0.5, 2.0, 3.7], "r²SCAN+rVV10": [-0.14, 1.38, -0.6, 1.9, 3.6], "optB88-vdW": [-0.13, 1.43, -1.1, 1.5, 3.2], "RPBE": [-0.11, 1.42, -1.0, 1.5, 3.3], "bonds_at_the_saddle": "C–C 2.17 Å", "log10_prefactor": 14.0}, {"step": "CH2CNCCH2* → CH2CNCCH* + H*", "times": "2", "rev-vdW-DF2": [0.51, 0.89, 4.6, 6.0, 7.1], "r²SCAN+rVV10": [0.38, 0.85, 5.0, 6.3, 7.3], "optB88-vdW": [0.57, 0.98, 3.6, 5.2, 6.4], "RPBE": [0.66, 1.04, 3.0, 4.7, 5.9], "bonds_at_the_saddle": "C–H 1.71 Å", "log10_prefactor": 13.8}, {"step": "CH3CH(CH3)N* → CH3CH(CH2)N* + H*", "times": "2", "rev-vdW-DF2": [0.39, 1.16, 1.3, 3.3, 4.6], "r²SCAN+rVV10": [0.17, 1.17, 1.1, 3.1, 4.5], "optB88-vdW": [0.52, 1.25, 0.3, 2.4, 3.9], "RPBE": [0.69, 1.32, -0.4, 1.8, 3.4], "bonds_at_the_saddle": "C–H 1.62 Å", "log10_prefactor": 13.4}, {"step": "CH3CH(CH2)N* → CH3CH(CH)N* + H*", "times": "2", "rev-vdW-DF2": [0.05, 0.44, 9.5, 10.1, 10.6], "r²SCAN+rVV10": [0.04, 0.47, 9.1, 9.8, 10.4], "optB88-vdW": [0.02, 0.46, 9.2, 9.9, 10.4], "RPBE": [0.14, 0.49, 8.9, 9.7, 10.2], "bonds_at_the_saddle": "C–H 1.79 Å", "log10_prefactor": 14.0}, {"step": "CH3CH(CH)N* → CH3C(CH)N* + H*", "times": "2", "rev-vdW-DF2": [-0.01, 0.7, 7.6, 8.6, 9.3], "r²SCAN+rVV10": [-0.18, 0.65, 8.0, 9.0, 9.7], "optB88-vdW": [0.06, 0.8, 6.5, 7.7, 8.6], "RPBE": [-0.01, 0.7, 7.5, 8.5, 9.3], "bonds_at_the_saddle": "C–H 1.48 Å", "log10_prefactor": 14.7}, {"step": "CH2CNCCH* → CHCN* + CH2C*", "times": "2", "rev-vdW-DF2": [0.34, 1.58, -2.3, 0.6, 2.6], "r²SCAN+rVV10": [0.32, 1.62, -2.7, 0.3, 2.4], "optB88-vdW": [0.16, 1.48, -1.2, 1.5, 3.4], "RPBE": [0.11, 1.25, 1.3, 3.5, 5.1], "bonds_at_the_saddle": "N–C 2.24 Å", "log10_prefactor": 14.5}, {"step": "CH3C(CH)N* → CH2C(CH)N* + H*", "times": "2", "rev-vdW-DF2": [0.02, 0.98, 3.6, 5.2, 6.3], "r²SCAN+rVV10": [-0.2, 1.01, 3.3, 4.9, 6.1], "optB88-vdW": [0.13, 1.01, 3.3, 4.9, 6.0], "RPBE": [0.29, 1.11, 2.3, 4.1, 5.3], "bonds_at_the_saddle": "C–H 1.74 Å", "log10_prefactor": 13.8}, {"step": "CH2C(CH)N* → CHC(CH)N* + H*", "times": "2", "rev-vdW-DF2": [0.32, 0.62, 7.8, 8.8, 9.5], "r²SCAN+rVV10": [0.28, 0.67, 7.3, 8.4, 9.1], "optB88-vdW": [0.33, 0.66, 7.4, 8.4, 9.2], "RPBE": [0.36, 0.68, 7.2, 8.3, 9.1], "bonds_at_the_saddle": "C–H 1.82 Å", "log10_prefactor": 14.2}, {"step": "CHCN* → CN* + CH*", "times": "2", "rev-vdW-DF2": [0.31, 1.22, 0.4, 2.6, 4.1], "r²SCAN+rVV10": [0.13, 1.36, -1.1, 1.3, 3.1], "optB88-vdW": [0.3, 1.19, 0.7, 2.8, 4.3], "RPBE": [0.24, 1.2, 0.6, 2.7, 4.3], "bonds_at_the_saddle": "C–C 2.38 Å", "log10_prefactor": 13.3}, {"step": "CH2C* → CHC* + H*", "times": "2", "rev-vdW-DF2": [0.41, 1.16, 2.1, 4.0, 5.4], "r²SCAN+rVV10": [0.14, 0.96, 4.3, 5.8, 6.9], "optB88-vdW": [0.56, 1.36, 0.0, 2.3, 3.9], "RPBE": [0.53, 1.21, 1.6, 3.6, 5.1], "bonds_at_the_saddle": "C–H 1.55 Å", "log10_prefactor": 14.3}, {"step": "CHC* → C2* + H*", "times": "2", "rev-vdW-DF2": [0.43, 1.29, 0.8, 3.1, 4.6], "r²SCAN+rVV10": [0.31, 1.4, -0.4, 2.0, 3.7], "optB88-vdW": [0.41, 1.31, 0.6, 2.9, 4.5], "RPBE": [0.49, 1.3, 0.7, 2.9, 4.5], "bonds_at_the_saddle": "C–H 1.61 Å", "log10_prefactor": 14.4}, {"step": "CH2* → CH* + H*", "times": "2", "rev-vdW-DF2": [0.41, 1.3, 0.5, 2.7, 4.3], "r²SCAN+rVV10": [0.22, 1.42, -0.8, 1.7, 3.4], "optB88-vdW": [0.49, 1.29, 0.6, 2.8, 4.4], "RPBE": [0.45, 1.3, 0.5, 2.7, 4.3], "bonds_at_the_saddle": "C–H 1.68 Å", "log10_prefactor": 14.1}, {"step": "CN* + H* → HCN*", "times": "2", "rev-vdW-DF2": [-0.37, 0.52, 7.4, 8.3, 9.0], "r²SCAN+rVV10": [-0.22, 0.87, 3.7, 5.3, 6.4], "optB88-vdW": [-0.38, 0.52, 7.4, 8.3, 9.0], "RPBE": [-0.41, 0.55, 7.1, 8.1, 8.8], "bonds_at_the_saddle": "C–H 1.75 Å", "log10_prefactor": 12.9}, {"step": "C2* + CH* → CHCC*", "times": "2", "rev-vdW-DF2": [-0.5, 1.14, 1.1, 3.2, 4.7], "r²SCAN+rVV10": [-0.31, 1.44, -2.0, 0.6, 2.4], "optB88-vdW": [-0.46, 1.14, 1.2, 3.3, 4.7], "RPBE": [-0.43, 1.18, 0.7, 2.9, 4.4], "bonds_at_the_saddle": "C–C 2.26 Å", "log10_prefactor": 13.3}, {"step": "CH* + N* → HCN*", "times": "2", "rev-vdW-DF2": [0.21, 1.21, 0.3, 2.5, 4.1], "r²SCAN+rVV10": [0.38, 1.49, -2.7, 0.0, 1.9], "optB88-vdW": [0.28, 1.2, 0.4, 2.6, 4.1], "RPBE": [0.14, 1.25, -0.2, 2.1, 3.7], "bonds_at_the_saddle": "C–N 2.18 Å", "log10_prefactor": 13.1}, {"step": "HCN* → HCN(g)", "times": "4", "rev-vdW-DF2": [1.46, 1.46, 2.2, 4.8, 6.6], "r²SCAN+rVV10": [1.75, 1.75, -0.9, 2.2, 4.4], "optB88-vdW": [1.39, 1.39, 3.0, 5.4, 7.1], "RPBE": [0.78, 0.78, 9.4, 10.7, 11.7], "log10_prefactor": 17.6}, {"step": "2 H* → H2*", "times": "12", "rev-vdW-DF2": [0.13, 0.34, 10.7, 11.4, 11.8], "r²SCAN+rVV10": [0.29, 0.49, 9.2, 10.1, 10.7], "optB88-vdW": [0.09, 0.34, 10.7, 11.4, 11.8], "RPBE": [0.07, 0.31, 11.1, 11.7, 12.1], "bonds_at_the_saddle": "H–H 1.38 Å", "log10_prefactor": 14.4}, {"step": "H2* → H2(g)", "times": "12", "rev-vdW-DF2": [0.39, 0.39, 11.3, 11.8, 12.2], "r²SCAN+rVV10": [0.52, 0.52, 9.9, 10.7, 11.2], "optB88-vdW": [0.36, 0.36, 11.6, 12.1, 12.4], "RPBE": [0.22, 0.22, 13.0, 13.1, 13.1], "log10_prefactor": 15.3}, {"step": "Co* → Co(s)", "reaction_energy_eV": {"rev-vdW-DF2": 1.18, "r²SCAN+rVV10": 1.08, "optB88-vdW": 1.07, "RPBE": 1.26}}, {"step": "1/2 Co(s) + Si* → 1/2 CoSi2(s)", "times": "2", "reaction_energy_eV": {"rev-vdW-DF2": -0.68, "r²SCAN+rVV10": -0.55, "optB88-vdW": -0.61, "RPBE": -0.56}}]}, {"dose": "Si2Cl6", "sum": "Si2Cl6(g) + 4 Si* → 6 SiCl*", "steps": [{"step": "Si2Cl6(g) → Si2Cl6*", "rev-vdW-DF2": [-0.58, 0.0, 4.7, 4.7, 4.6], "r²SCAN+rVV10": [-0.68, 0.0, 4.7, 4.7, 4.6], "optB88-vdW": [-0.75, 0.0, 4.7, 4.7, 4.6], "RPBE": [0.61, 0.61, -6.4, -5.1, -4.1]}, {"step": "Si2Cl6* → 2 SiCl3*", "note": "Its top is the highest of several saddles.", "rev-vdW-DF2": [-1.6, 0.36, 8.3, 9.0, 9.4], "r²SCAN+rVV10": [-1.75, 0.44, 7.5, 8.3, 8.8], "optB88-vdW": [-1.42, 0.42, 7.7, 8.4, 9.0], "RPBE": [-1.22, 0.67, 5.0, 6.2, 7.1], "bonds_at_the_saddle": "Si–Si 2.40 Å", "log10_prefactor": 12.1}, {"step": "SiCl3* → SiCl2* + Cl*", "times": "2", "rev-vdW-DF2": [-0.01, 0.15, 10.9, 11.2, 11.4], "r²SCAN+rVV10": [-0.1, 0.13, 11.2, 11.4, 11.6], "optB88-vdW": [0.0, 0.17, 10.6, 11.0, 11.2], "RPBE": [0.01, 0.17, 10.6, 11.0, 11.2], "bonds_at_the_saddle": "Cl–Si 2.56 Å", "log10_prefactor": 12.5}, {"step": "SiCl2* → SiCl* + Cl*", "times": "2", "rev-vdW-DF2": [-0.48, 0.34, 9.2, 9.9, 10.3], "r²SCAN+rVV10": [-0.7, 0.31, 9.6, 10.1, 10.5], "optB88-vdW": [-0.32, 0.47, 7.9, 8.7, 9.3], "RPBE": [-0.48, 0.35, 9.2, 9.8, 10.2], "bonds_at_the_saddle": "Si–Cl 2.61 Å", "log10_prefactor": 12.8}, {"step": "Cl* + Si* → SiCl*", "times": "4", "rev-vdW-DF2": [-0.43, 0.52, 7.6, 8.6, 9.2], "r²SCAN+rVV10": [-0.47, 0.76, 5.0, 6.4, 7.4], "optB88-vdW": [-0.31, 0.54, 7.4, 8.4, 9.1], "RPBE": [-0.6, 0.61, 6.7, 7.8, 8.6], "bonds_at_the_saddle": "Si–Cl 2.77 Å", "log10_prefactor": 13.1}]}, {"dose": "H2", "sum": "2 CHC(CH)N* + 2 CHCC* + 12 H2(g) + 6 SiCl* → 6 C2H4(g) + 6 HCl(g) + 6 Si* + 2 N*", "steps": [{"step": "CHC(CH)N* → CHCCH* + N*", "times": "2", "rev-vdW-DF2": [1.44, 1.8, -5.5, -2.2, 0.1], "r²SCAN+rVV10": [1.45, 1.96, -7.2, -3.6, -1.1], "optB88-vdW": [1.28, 1.68, -4.2, -1.1, 1.0], "RPBE": [1.28, 1.81, -5.6, -2.3, 0.1], "bonds_at_the_saddle": "C–N 2.13 Å", "log10_prefactor": 13.6}, {"step": "CHCCH* → CHCC* + H*", "times": "2", "rev-vdW-DF2": [0.08, 0.76, 6.5, 7.7, 8.5], "r²SCAN+rVV10": [-0.1, 0.75, 6.6, 7.8, 8.7], "optB88-vdW": [0.15, 0.85, 5.5, 6.9, 7.9], "RPBE": [0.29, 0.97, 4.2, 5.8, 7.0], "bonds_at_the_saddle": "C–H 1.62 Å", "log10_prefactor": 14.4}, {"step": "CHCC* → C2* + CH*", "times": "4", "rev-vdW-DF2": [0.5, 1.64, -4.0, -1.0, 1.1], "r²SCAN+rVV10": [0.31, 1.75, -5.1, -2.0, 0.3], "optB88-vdW": [0.46, 1.6, -3.5, -0.6, 1.4], "RPBE": [0.43, 1.61, -3.6, -0.7, 1.3], "bonds_at_the_saddle": "C–C 2.26 Å", "log10_prefactor": 13.4}, {"step": "H2(g) → H2*", "times": "12", "rev-vdW-DF2": [-0.39, 0.0, 5.8, 5.7, 5.7], "r²SCAN+rVV10": [-0.52, 0.0, 5.8, 5.7, 5.7], "optB88-vdW": [-0.36, 0.0, 5.8, 5.7, 5.7], "RPBE": [-0.22, 0.0, 5.7, 5.5, 5.3]}, {"step": "SiCl* → Cl* + Si*", "times": "6", "rev-vdW-DF2": [0.43, 0.95, 2.8, 4.5, 5.8], "r²SCAN+rVV10": [0.47, 1.23, -0.3, 2.0, 3.6], "optB88-vdW": [0.31, 0.86, 3.8, 5.4, 6.5], "RPBE": [0.6, 1.21, 0.0, 2.2, 3.8], "bonds_at_the_saddle": "Si–Cl 2.77 Å", "log10_prefactor": 12.9}, {"step": "H2* → 2 H*", "times": "12", "rev-vdW-DF2": [-0.13, 0.21, 12.0, 12.3, 12.5], "r²SCAN+rVV10": [-0.29, 0.2, 12.2, 12.5, 12.7], "optB88-vdW": [-0.09, 0.25, 11.7, 12.0, 12.3], "RPBE": [-0.07, 0.24, 11.8, 12.1, 12.3], "bonds_at_the_saddle": "H–H 1.38 Å", "log10_prefactor": 14.2}, {"step": "C2* + H* → CHC*", "times": "4", "rev-vdW-DF2": [-0.43, 0.86, 4.5, 6.0, 7.1], "r²SCAN+rVV10": [-0.31, 1.09, 2.0, 4.0, 5.4], "optB88-vdW": [-0.41, 0.9, 4.0, 5.7, 6.8], "RPBE": [-0.49, 0.81, 5.0, 6.4, 7.5], "bonds_at_the_saddle": "C–H 1.61 Å", "log10_prefactor": 13.6}, {"step": "CHC* + H* → CH2C*", "times": "4", "rev-vdW-DF2": [-0.41, 0.75, 5.0, 6.4, 7.4], "r²SCAN+rVV10": [-0.14, 0.82, 4.3, 5.8, 6.9], "optB88-vdW": [-0.56, 0.8, 4.6, 6.0, 7.0], "RPBE": [-0.53, 0.68, 5.8, 7.1, 8.0], "bonds_at_the_saddle": "C–H 1.55 Å", "log10_prefactor": 13.0}, {"step": "CH2C* + H* → CH2CH*", "times": "4", "rev-vdW-DF2": [-0.72, 0.57, 8.2, 9.2, 10.0], "r²SCAN+rVV10": [-0.72, 0.6, 7.9, 9.0, 9.8], "optB88-vdW": [-0.64, 0.67, 7.1, 8.3, 9.2], "RPBE": [-0.76, 0.55, 8.4, 9.4, 10.1], "bonds_at_the_saddle": "C–H 1.74 Å", "log10_prefactor": 14.2}, {"step": "CH* + H* → CH2*", "times": "2", "rev-vdW-DF2": [-0.41, 0.88, 4.1, 5.7, 6.9], "r²SCAN+rVV10": [-0.22, 1.2, 0.8, 3.0, 4.6], "optB88-vdW": [-0.49, 0.8, 5.0, 6.5, 7.5], "RPBE": [-0.45, 0.85, 4.4, 6.0, 7.1], "bonds_at_the_saddle": "C–H 1.68 Å", "log10_prefactor": 13.5}, {"step": "CH2* + CH* → CH2CH*", "times": "2", "rev-vdW-DF2": [0.04, 1.2, 0.1, 2.3, 3.9], "r²SCAN+rVV10": [0.27, 1.44, -2.5, 0.2, 2.1], "optB88-vdW": [0.04, 1.18, 0.2, 2.5, 4.0], "RPBE": [0.04, 1.23, -0.3, 2.0, 3.6], "bonds_at_the_saddle": "C–C 2.06 Å", "log10_prefactor": 12.9}, {"step": "CH2CH* + H* → C2H4*", "times": "6", "rev-vdW-DF2": [-0.28, 0.79, 4.6, 6.1, 7.1], "r²SCAN+rVV10": [-0.17, 0.72, 5.4, 6.7, 7.6], "optB88-vdW": [-0.41, 0.9, 3.5, 5.1, 6.3], "RPBE": [-0.44, 0.85, 4.0, 5.5, 6.6], "bonds_at_the_saddle": "C–H 1.46 Å", "log10_prefactor": 13.0}, {"step": "C2H4* → C2H4(g)", "times": "6", "rev-vdW-DF2": [1.42, 1.42, 2.6, 5.1, 6.8], "r²SCAN+rVV10": [1.61, 1.61, 0.6, 3.5, 5.4], "optB88-vdW": [1.48, 1.48, 1.9, 4.5, 6.3], "RPBE": [0.85, 0.85, 8.7, 10.1, 11.1], "log10_prefactor": 17.6}, {"step": "Cl* + H* → HCl*", "times": "6", "rev-vdW-DF2": [1.09, 1.17, 1.6, 3.7, 5.1], "r²SCAN+rVV10": [1.31, 1.41, -1.0, 1.5, 3.3], "optB88-vdW": [1.06, 1.15, 1.7, 3.8, 5.2], "RPBE": [0.92, 1.01, 3.2, 5.0, 6.3], "bonds_at_the_saddle": "Cl–H 1.47 Å", "log10_prefactor": 13.9}, {"step": "HCl* → HCl(g)", "times": "6", "rev-vdW-DF2": [0.28, 0.28, 11.7, 12.0, 12.2], "r²SCAN+rVV10": [0.34, 0.34, 10.9, 11.4, 11.7], "optB88-vdW": [0.31, 0.31, 11.3, 11.7, 12.0], "RPBE": [-0.08, 0.0, 13.0, 13.1, 13.1], "log10_prefactor": 14.4}]}]}, "competing_reactions": {"fastest_steps_of_each_reactant_and_ligand": {"Co(iPr-amd)2*": [{"step": "Co(iPr-amd)2* → Co(iPr-amd)* + iPr-amd*", "values": "as above"}, {"step": "Co(iPr-amd)2* + H* → Co(iPr-amd)* + HiPr-amd*", "note": "Its top is the highest of several saddles.", "rev-vdW-DF2": [-3.0, 0.59, 7.1, 8.1, 8.9], "r²SCAN+rVV10": [-3.11, 0.73, 5.7, 6.9, 7.8], "optB88-vdW": [-2.78, 0.62, 6.8, 7.9, 8.6], "RPBE": [-3.03, 0.63, 6.8, 7.8, 8.6], "bonds_at_the_saddle": "Co–N 1.96 Å, N–H 1.52 Å", "log10_prefactor": 13.3}, {"step": "Co(iPr-amd)2* → Co(CH3CH(CH3)NC(CH2)NCH(CH3)CH3)(iPr-amd)* + H*", "rev-vdW-DF2": [-0.19, 0.56, 7.1, 8.0, 8.5], "r²SCAN+rVV10": [-0.34, 0.2, 11.0, 11.1, 11.2], "optB88-vdW": [-0.14, 0.57, 7.0, 7.8, 8.4], "RPBE": [-0.18, 0.8, 4.5, 5.8, 6.7], "bonds_at_the_saddle": "C–H 1.48 Å", "log10_prefactor": 12.9}, {"step": "Co(iPr-amd)2* → Co(iPr-amd)2(g)", "rev-vdW-DF2": [2.75, 2.75, -6.0, -1.0, 2.5], "r²SCAN+rVV10": [2.38, 2.38, -2.1, 2.2, 5.2], "optB88-vdW": [2.88, 2.88, -7.4, -2.1, 1.5], "RPBE": [-0.94, 0.0, 13.0, 13.1, 13.1], "log10_prefactor": 23.2}], "Si2Cl6*": [{"step": "Si2Cl6* → Si2Cl6(g)", "rev-vdW-DF2": [0.58, 0.58, 11.5, 12.4, 12.9], "r²SCAN+rVV10": [0.68, 0.68, 10.5, 11.5, 12.2], "optB88-vdW": [0.75, 0.75, 9.7, 10.9, 11.7], "RPBE": [-0.61, 0.0, 13.0, 13.1, 13.1], "log10_prefactor": 17.5}, {"step": "Si2Cl6* → SiCl2SiCl3* + Cl*", "note": "Its top is the highest of several saddles.", "rev-vdW-DF2": [-1.22, 0.36, 8.4, 9.0, 9.5], "r²SCAN+rVV10": [-1.34, 0.43, 7.6, 8.4, 8.9], "optB88-vdW": [-1.11, 0.42, 7.8, 8.5, 9.1], "RPBE": [-0.83, 0.66, 5.2, 6.4, 7.2], "bonds_at_the_saddle": "Cl–Si 2.17 Å", "log10_prefactor": 12.2}, {"step": "Si2Cl6* → 2 SiCl3*", "values": "as above"}], "H2*": [{"step": "H2* → 2 H*", "values": "as above"}, {"step": "H2* → H2(g)", "values": "as above"}], "iPr-amd*": [{"step": "iPr-amd* → CH3CH(CH3)NCCH3* + CH3CH(CH3)N*", "values": "as above"}, {"step": "iPr-amd* → CH3CH(CH3)NC(CH2)NCH(CH3)CH3* + H*", "rev-vdW-DF2": [0.39, 1.01, 3.8, 5.3, 6.4], "r²SCAN+rVV10": [0.19, 0.97, 4.2, 5.6, 6.6], "optB88-vdW": [0.49, 1.18, 2.0, 3.8, 5.1], "RPBE": [0.95, 1.54, -1.8, 0.7, 2.4], "bonds_at_the_saddle": "C–H 1.58 Å", "log10_prefactor": 14.2}]}, "the_precursor_alone": {"about": "One dose and purge of the precursor on the clean face at 400 °C, in rev-vdW-DF2's simulation.", "gases_given_off_less_taken_up_per_nm2": {"H2(g)": 13, "HCN(g)": 2.0, "Co(iPr-amd)2(g)": -1.1, "C2H2(g)": 0.29}, "left_on_each_nm2": {"Si*": 6.9, "Co*": 3.9, "CHCC*": 2.9, "CHC(CH)N*": 1.9, "N*": 0.3, "SiN(C(CH3)(NCH(CH3)2))(CH(CH3)2)*": 0.12}, "one_of_its_routes": "Co(iPr-amd)2(g) → Co* + 3 CHC(CH)N* + HCN(g) + 2 CHCC* + 25/2 H2(g)", "steps": [{"step": "Co(iPr-amd)2(g) → Co(iPr-amd)2*", "values": "as above"}, {"step": "Co(iPr-amd)2* → Co(CH3CH(CH3)NC(CH2)NCH(CH3)CH3)(iPr-amd)* + H*", "values": "as above"}, {"step": "Co(CH3CH(CH3)NC(CH2)NCH(CH3)CH3)(iPr-amd)* → Co(iPr-amd)* + CH3CH(CH3)NC(CH2)NCH(CH3)CH3*", "note": "Its lowest proposed path had no saddle. Any further barrier is the height of a pose on that path over the lowest one.", "rev-vdW-DF2": [-2.59, 0.15, 11.0, 11.4, 11.6], "r²SCAN+rVV10": [-2.78, 0.0, 13.0, 13.1, 13.1], "optB88-vdW": [-2.3, 0.19, 10.6, 11.0, 11.3], "RPBE": [-2.26, 0.45, 7.8, 8.7, 9.4], "log10_prefactor": 12.7}, {"step": "Co(iPr-amd)* → Co* + iPr-amd*", "values": "as above"}, {"step": "CH3CH(CH3)NC(CH2)NCH(CH3)CH3* → CH3CH(CH3)NC(CH)NCH(CH3)CH3* + H*", "rev-vdW-DF2": [-0.13, 0.69, 7.4, 8.4, 9.1], "r²SCAN+rVV10": [-0.27, 0.7, 7.3, 8.4, 9.1], "optB88-vdW": [-0.05, 0.8, 6.3, 7.5, 8.4], "RPBE": [-0.04, 0.78, 6.5, 7.7, 8.5], "bonds_at_the_saddle": "C–H 1.75 Å", "log10_prefactor": 14.5}, {"step": "iPr-amd* → CH3CH(CH3)NCCH3* + CH3CH(CH3)N*", "values": "as above"}, {"step": "CH3CH(CH3)NC(CH)NCH(CH3)CH3* → CH3CH(CH3)NC(C)NCH(CH3)CH3* + H*", "rev-vdW-DF2": [-0.02, 0.39, 9.9, 10.5, 10.9], "r²SCAN+rVV10": [-0.07, 0.43, 9.5, 10.2, 10.7], "optB88-vdW": [-0.02, 0.42, 9.6, 10.3, 10.7], "RPBE": [-0.03, 0.43, 9.5, 10.2, 10.7], "bonds_at_the_saddle": "C–H 1.72 Å", "log10_prefactor": 14.0}, {"step": "CH3CH(CH3)NC(C)NCH(CH3)CH3* → CH3CH(CH3)NCC* + CH3CH(CH3)N*", "rev-vdW-DF2": [0.1, 0.75, 5.7, 7.1, 8.0], "r²SCAN+rVV10": [0.14, 0.77, 5.6, 6.9, 7.9], "optB88-vdW": [-0.04, 0.68, 6.5, 7.7, 8.6], "RPBE": [-0.18, 0.68, 6.6, 7.8, 8.6], "bonds_at_the_saddle": "C–N 2.14 Å", "log10_prefactor": 13.7}, {"step": "CH3CH(CH3)NCCH3* → CH3CH(CH2)NCCH3* + H*", "values": "as above"}, {"step": "CH3CH(CH2)NCCH3* → CH3C(CH2)NCCH3* + H*", "values": "as above"}, {"step": "CH3C(CH2)NCCH3* → CH3CNC(CH2)CH2* + H*", "values": "as above"}, {"step": "CH3CNC(CH2)CH2* → CH2C(CH2)NCCH2* + H*", "values": "as above"}, {"step": "CH2C(CH2)NCCH2* → CH2CNCCH2* + CH2*", "values": "as above"}, {"step": "CH3CH(CH3)NCC* → CH3CH(CH3)N* + C2*", "rev-vdW-DF2": [-0.35, 0.59, 7.5, 8.5, 9.3], "r²SCAN+rVV10": [-0.57, 0.56, 7.8, 8.8, 9.5], "optB88-vdW": [-0.42, 0.61, 7.3, 8.4, 9.2], "RPBE": [-0.5, 0.54, 8.1, 9.0, 9.7], "bonds_at_the_saddle": "C–N 1.92 Å", "log10_prefactor": 13.8}, {"step": "CH2CNCCH2* → CH2CNCCH* + H*", "values": "as above"}, {"step": "CH3CH(CH3)N* → CH3CH(CH2)N* + H*", "times": "3", "values": "as above"}, {"step": "CH3CH(CH2)N* → CH3CH(CH)N* + H*", "times": "3", "values": "as above"}, {"step": "CH3CH(CH)N* → CH3C(CH)N* + H*", "times": "3", "values": "as above"}, {"step": "CH2CNCCH* → CHCN* + CH2C*", "values": "as above"}, {"step": "CH3C(CH)N* → CH2C(CH)N* + H*", "times": "3", "values": "as above"}, {"step": "CH2C(CH)N* → CHC(CH)N* + H*", "times": "3", "values": "as above"}, {"step": "CHCN* → CN* + CH*", "values": "as above"}, {"step": "CH2C* → CHC* + H*", "values": "as above"}, {"step": "CHC* → C2* + H*", "values": "as above"}, {"step": "CH2* → CH* + H*", "values": "as above"}, {"step": "CN* + H* → HCN*", "values": "as above"}, {"step": "HCN* → HCN(g)", "values": "as above"}, {"step": "C2* + CH* → CHCC*", "times": "2", "values": "as above"}, {"step": "2 H* → H2*", "times": "25/2", "values": "as above"}, {"step": "H2* → H2(g)", "times": "25/2", "values": "as above"}]}, "by_thermodynamics": {"about": "Each reactant's most favourable overall reaction by itself or with the film, whatever its rate, among the calculated solids and this network's gases, by rev-vdW-DF2's free energy at 300 °C.", "Co(iPr-amd)2": {"reaction": "20 CoSi2(s) + Co(iPr-amd)2(g) → Si3N4(s) + 21 CoSi(s) + 16 SiC(s) + 17 H2(g)", "electronic energy, and free energy at 200, 300 and 400 °C with each gas at 1 bar, in eV": {"rev-vdW-DF2": [-10.47, -21.76, -23.35, -24.94], "r²SCAN+rVV10": [-9.68, -20.98, -22.57, -24.15], "optB88-vdW": [-11.3, -22.59, -24.18, -25.77], "RPBE": [-4.65, -15.94, -17.53, -19.12]}, "agreement": "The functionals agree on the sign at 300 °C, where they differ by up to 6.65 eV, or 30% of its mean size."}, "Si2Cl6": {"reaction": "Si2Cl6(g) → 1/2 Si(s) + 3/2 SiCl4(g)", "electronic energy, and free energy at 200, 300 and 400 °C with each gas at 1 bar, in eV": {"rev-vdW-DF2": [-0.11, -0.37, -0.41, -0.46], "r²SCAN+rVV10": [-0.16, -0.42, -0.46, -0.51], "optB88-vdW": [-0.07, -0.33, -0.38, -0.42], "RPBE": [-0.11, -0.38, -0.42, -0.47]}, "agreement": "The functionals agree on the sign at 300 °C, where they differ by up to 0.08 eV, or 19% of its mean size."}, "H2": "none"}, "decomposition_in_the_gas": {"method": "Single points in Gaussian bases in our DFT code, on PBE0-D3(BJ) structures, for the single steps that a search with the learned potential OrbMol-v2 found likeliest. Saddles have transition-state theory's rates, and bonds that break without one a ceiling, from rejoining at every collision. The rates are for 10 Pa of the vapour in 100 Pa of N2, and are forward ones alone, so less is lost where the products rejoin. Surfaces, chains and routes of several steps aren't counted, and can be far faster. Against 5 measured rates of silanes' and aluminium alkyls' eliminations at high pressure, the rates were off by a mean factor of 18.1 in ωB97M-V, 19.8 in PBE0-D3(BJ) and 86.0 in r²SCAN-D4. As free-energy barriers, in ωB97M-V, 8 differences between them of over 0.2 eV (0.68 on average) were 29% off, and 100% had the right sign. So ωB97M-V missed our pass mark (tenfold, with differences under 50% off and 85% right in sign). No transition metal's rate was checked, nor the slowing at low pressure. These rates aren't in the simulation.", "Co(iPr-amd)2": {"fastest_at_400_°C": "Co(iPr-amd)2 → CoH(iPr-amd) + CH3CH(CH3)NC(CH3)NC(CH3)CH3", "log10 of the calculated channels' forward rate per second at 200, 300 and 400 °C": {"ωB97M-V": [-5.5, -2.3, 0.0], "PBE0-D3(BJ)": [-6.2, -1.9, 0.3], "r²SCAN-D4": [-5.7, -0.9, 1.3], "ωB97M(2)": [-6.5, -2.5, -0.1]}}, "Si2Cl6": {"fastest_at_400_°C": "Si2Cl6 → SiCl4 + SiCl2", "log10 of the calculated channels' forward rate per second at 200, 300 and 400 °C": {"ωB97M-V": [-7.2, -3.5, -1.0], "PBE0-D3(BJ)": [-7.7, -3.9, -1.3], "r²SCAN-D4": [-7.7, -4.0, -1.3], "ωB97M(2)": [-8.3, -4.4, -1.7], "CCSD(T)": [-8.8, -4.8, -2.1]}}, "H2": {"fastest_at_400_°C": "H2 → 2 H", "log10 of a ceiling on the calculated channels' forward rate per second at 200, 300 and 400 °C": {"ωB97M-V": [-39.8, -31.6, -25.8], "PBE0-D3(BJ)": [-38.0, -30.1, -24.5], "r²SCAN-D4": [-39.4, -31.3, -25.6], "ωB97M(2)": [-39.8, -31.6, -25.8], "CCSD(T)": [-40.2, -31.9, -26.1]}}}}, "simulated_growth": {"about": "Simulated every 25 °C. Growth is the metal's atoms a nm² in the last cycle, and counts from 0.15. It's unlimited, as in chemical vapour deposition, if it's over 30 or if a dose of the precursor by itself still deposits over a quarter as much after 200 to 1,900 s of it, on the shared steps, which lack any traps or routes that this cycle's add. That deposit may then still be changing, by tenfold or more. What one reactant deposits otherwise is named at about that share, and etching is a net loss of the metal. Such rates assume an endless supply of gas. Self-limited growth needn't be saturated, since the cycle may clear the residues that stop a reactant by itself. A window is where growth is self-limited, the metal's share of the deposit is within 9 at.% of the film's, the precursor doesn't go on depositing with its residues, and no foreign solid is named. One is named only if it's favoured at the end of every dose (in unlimited growth, of the precursor's), among the elements and the incomplete set of compounds, nearly all binary, that were calculated. The face also has to hold over one atom a nm² of each of its foreign elements, even if only in whole ligands, so a solid may be favoured within a window too. Of several, the one that gains most for each of its atoms is named, though another may be more stable. Where the cycles swing, and no solid passes that test in all of them, one that passes it in over half of them is named. All four functionals put every checked deposition from a halide, a carbonyl or RuO4 too far uphill, by about half of its enthalpy's mean size, so a lack of growth, or etching, may be false even where they agree.", "doubt": "As the precursor lands, a ligand already lets go of much of its hold on the metal, so its binding includes that, and its first barriers aren't those of the whole molecule. Whether a search finds such a form is partly chance, and can make similar precursors' binding differ by over 2 eV. The precursor's carbon has no sink in the model's main runs, so any that stays shuts the face, and limits the growth by assumption. A lack of deposition by the precursor alone, or a window's upper end, is therefore no sign that it's stable. In the other limit, if its carbon can also become graphite with no barrier, which may be too easy, the precursor alone first goes on depositing at 375 °C in rev-vdW-DF2. Only bare C atoms and chains become graphite, so any other fragments can jam the face, and delay that by over 100 K. Each functional takes free Co(iPr-amd)2 at its own lowest spin, with 1 unpaired electron in rev-vdW-DF2, but 3 in r²SCAN+rVV10 and 3 in RPBE. On the face they all began from rev-vdW-DF2's spin, so one that favours another may bind it too weakly, by up to several tenths of an eV. At 350 °C in optB88-vdW the cycles don't settle, but swing, and their mean is given. Such swings need the model's uniform layer, and may not be real.", "rev-vdW-DF2": {"outcomes": {"50 to 375 °C": "no growth of CoSi2, with solid Si3N4 favoured", "400 °C": "self-limited growth, with solid Si3N4 favoured", "425 °C": "self-limited growth", "450 °C": "self-limited growth, off the film's composition", "475 to 650 °C": "self-limited growth, off the film's composition; a dose converts or removes nearly all of the main solid within reach, so the amounts may depend on that assumed depth"}, "°C": [100, 150, 200, 250, 300, 350, 400], "Co in a cycle": [0, 0, 0, 0, 0, 0.014, 0.62], "Si in a cycle": [0, 0, 0, 0.011, 0.0067, 0.029, 1.2], "Co from the precursor alone, with no sink for its carbon": [0, 0, 0, 0, 0, 0, 0], "Co from the precursor alone, if its residues can form solids, and its carbon graphite, with no barrier": [0, 0, 0, 0, 0, 0.015, 0.95], "still_changing_in_the_last_cycle": "250 to 350 °C", "C left in broken ligands by its first dose": [29, 27, 22, 21, 21, 19, 15], "at_375_°C_where_the_cycles_give_no_growth": {"left_on_each_nm2": {"Si*": 13, "CHC(CH)N*": 3.0, "Co*": 2.8, "N*": 0.94}, "most_limiting_step": "C2* → 2 C*, in the dose and purge of H2. Its barrier on the bare face is 1.59 eV. Made ten times faster both ways, it raises the growth a few cycles later from 0.099 to 0.42, the most of 45 tried that pile up no residue. Over the last 20 of 200 more cycles the mean growth is 0.2 with that haste, and 0.099 without."}}, "r²SCAN+rVV10": {"outcomes": {"50 °C": "no growth of CoSi2, with solid C favoured", "75 to 200 °C": "no growth of CoSi2, with solid Si3N4 favoured", "225 to 250 °C": "no growth of CoSi2, with solid C favoured", "275 to 400 °C": "no growth of CoSi2, with solid Si3N4 favoured", "425 to 475 °C": "self-limited growth, with solid Si3N4 favoured", "500 to 550 °C": "self-limited growth", "575 to 600 °C": "self-limited growth, off the film's composition", "625 to 650 °C": "self-limited growth, off the film's composition; a dose converts or removes nearly all of the main solid within reach, so the amounts may depend on that assumed depth"}, "°C": [100, 150, 200, 250, 300, 350, 400], "Co in a cycle": [0, 0, 0, 0, 0.0068, 0.052, 0.12], "Si in a cycle": [0, 0, 0, 0.0074, 0.014, 0.1, 0.23], "Co from the precursor alone, with no sink for its carbon": [0, 0, 0, 0, 0, 0, 0], "Co from the precursor alone, if its residues can form solids, and its carbon graphite, with no barrier": [0, 0, 0, 0, 0, 0, 0.041], "still_changing_in_the_last_cycle": "50 °C", "where_the_layer_swings_from_cycle_to_cycle_so_that_the_last_ones'_mean_is_given": "475 °C", "C left in broken ligands by its first dose": [15, 14, 13, 13, 14, 13, 14], "at_400_°C_where_the_cycles_give_no_growth": {"left_on_each_nm2": {"Si*": 13, "Co*": 3.3, "CHC(CH)N*": 2.6, "N*": 1.2}, "most_limiting_step": "NH2* + H* → NH3*, in the dose and purge of H2. Its barrier on the bare face is 1.37 eV. Made ten times faster both ways, it raises the growth a few cycles later from 0.12 to 0.29, the most of 47 tried that pile up no residue. Over the last 20 of 200 more cycles the mean growth is 0.3 with that haste, and 0.12 without."}}, "optB88-vdW": {"outcomes": {"50 to 350 °C": "no growth of CoSi2, with solid Si3N4 favoured", "375 °C": "self-limited growth, with solid Si3N4 favoured", "400 to 575 °C": "self-limited growth, off the film's composition; a dose converts or removes nearly all of the main solid within reach, so the amounts may depend on that assumed depth", "600 to 650 °C": "self-limited growth, off the film's composition"}, "°C": [100, 150, 200, 250, 300, 350, 400], "Co in a cycle": [0, 0, 0, 0.0057, 0.0098, 0.15, 1.4], "Si in a cycle": [0, 0, 0.0099, 0.012, 0.02, 0.29, 0.96], "Co from the precursor alone, with no sink for its carbon": [0, 0, 0, 0, -0.0059, 0, 0], "Co from the precursor alone, if its residues can form solids, and its carbon graphite, with no barrier": [0, 0, 0, 0, 0, 0.45, 2.4], "still_changing_in_the_last_cycle": "200, 250 to 275 and 325 °C", "where_the_layer_swings_from_cycle_to_cycle_so_that_the_last_ones'_mean_is_given": "300 and 350 °C", "C left in broken ligands by its first dose": [29, 28, 27, 20, 24, 21, 17], "at_350_°C_where_the_cycles_give_no_growth": {"left_on_each_nm2": {"Si*": 11, "Co*": 2.8, "CHC(CH)N*": 2.6, "N*": 1.7}}}, "RPBE": {"outcomes": {"50 to 650 °C": "no growth of CoSi2"}, "°C": [100, 150, 200, 250, 300, 350, 400], "Co in a cycle": [0, 0, 0, 0, 0, 0, 0], "Si in a cycle": [0, 0, 0, 0, 0, 0, 0], "Co from the precursor alone, with no sink for its carbon": [0, 0, 0, 0, 0, 0, "etches all within reach"], "Co from the precursor alone, if its residues can form solids, and its carbon graphite, with no barrier": [0, 0, 0, 0, 0, 0, 0], "where_the_film_loses_almost_only_Si,_which_can't_last": "450 to 650 °C", "C left in broken ligands by its first dose": [0, 0, 0, 0, 0, 0, 0], "at_400_°C_where_the_cycles_give_no_growth": {"left_on_each_nm2": {"Si*": 10, "Co*": 4.6}}}, "rev-vdW-DF2, if every adsorbate crowds every other": {"50 to 200 °C": "no growth of CoSi2, with solid C favoured", "225 to 375 °C": "no growth of CoSi2, with solid Si3N4 favoured", "400 to 650 °C": "no growth of CoSi2"}, "rev-vdW-DF2, if a metal atom can join or leave the film with one halogen, as at a kink": {"50 to 375 °C": "no growth of CoSi2, with solid Si3N4 favoured", "400 °C": "self-limited growth, with solid Si3N4 favoured", "425 °C": "self-limited growth", "450 °C": "self-limited growth, off the film's composition", "475 to 650 °C": "self-limited growth, off the film's composition; a dose converts or removes nearly all of the main solid within reach, so the amounts may depend on that assumed depth"}}, "one_simulated_cycle": {"about": "Cycle 79 of rev-vdW-DF2's simulation at 400 °C, on each nm². Only the largest amounts are given.", "doses": [{"dose": "Co(iPr-amd)2", "gases_given_off_less_taken_up": {"H2(g)": 7.1, "HCN(g)": 1.3, "Co(iPr-amd)2(g)": -0.62, "C2H2(g)": 0.083}, "left_after_its_purge": {"Si*": 9.4, "Co*": 3.6, "CHCC*": 2.3, "CHC(CH)N*": 2.3, "N*": 0.4, "SiCl*": 0.075}, "change_in_solids": {"CoSi2(s)": 0.28, "CoSi(s)": 0.26}}, {"dose": "Si2Cl6", "gases_given_off_less_taken_up": {"Si2Cl6(g)": -0.61, "H2(g)": 0.099, "HCN(g)": 0.062, "SiCl2(g)": 0.027}, "left_after_its_purge": {"Si*": 5.9, "SiCl*": 3.7, "Co*": 3.3, "CHCC*": 2.5, "CHC(CH)N*": 2.1, "N*": 0.5}, "change_in_solids": {"CoSi2(s)": 0.78, "CoSi(s)": -0.44}}, {"dose": "H2", "gases_given_off_less_taken_up": {"H2(g)": -7.2, "HCl(g)": 3.6, "C2H4(g)": 1.9, "HCN(g)": 1.1, "CH3CHCH2(g)": 0.69, "CH4(g)": 0.48, "CH3CCH(g)": 0.28}, "left_after_its_purge": {"Si*": 10, "Co*": 3.5, "CHCC*": 1.0, "N*": 0.84, "CHC(CH)N*": 0.77, "C2*": 0.2}, "change_in_solids": {"CoSi2(s)": -0.48, "CoSi(s)": 0.23}}]}, "simulated_window_up_to_400_°C": {"rev-vdW-DF2": "none", "r²SCAN+rVV10": "none", "optB88-vdW": "none", "RPBE": "none", "agreement": "No functional has one.", "rev-vdW-DF2, if every adsorbate crowds every other": "none", "rev-vdW-DF2, if a metal atom can join or leave the film with one halogen, as at a kink": "none", "self-limited growth, without the window's other conditions": {"rev-vdW-DF2": "400 °C", "r²SCAN+rVV10": "none", "optB88-vdW": "375 to 400 °C", "RPBE": "none"}}}